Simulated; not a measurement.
{"formula": "Na2MgPdH6", "space_group": "P4/mmm", "property": "band gap", "method": {"name": "HSE06, without phonons or spin–orbit coupling", "program": "dft", "known_error": "In our tests HSE06 closed several narrow gaps, of up to 0.3 eV, and an optical one of 0.75 eV. A zero can also be false where the real crystal has a lower symmetry."}, "values": {"band_gap_eV": 0.0}, "structure": {"cell": {"a": 3.743, "c": 7.29}, "sites": [["Na", "2g", 0, 0, 0.273], ["Mg", "1c", 0.5, 0.5, 0], ["Pd", "1d", 0.5, 0.5, 0.5], ["H", "2e", 0, 0.5, 0.5], ["H", "2f", 0, 0.5, 0], ["H", "2h", 0.5, 0.5, 0.2698]], "relaxed_in": "r²SCAN", "starting_structure": "a calculated one from the Alexandria database"}, "ground_state": {"method": "r²SCAN", "program": "dft", "energy_above_hull_meV_per_atom": 32, "band_gap_eV": 0.0, "magnetic_order": "none"}, "run_times": {"this_property": ["HSE06 single point with band energies (10 atoms, 144 k-points, bands at 1 k-point): 14 s on 16 vCPUs (Intel Xeon).", "HSE06 single point (10 atoms, 144 k-points): 7 s on 16 vCPUs (Intel Xeon).", "Together these used 5.6 vCPU-minutes."]}}